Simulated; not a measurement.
{"formula": "K4Y3ScSe8", "space_group": "R-3m", "property": "relaxed structure and formation energy", "method": {"name": "r²SCAN+rVV10", "program": "dft"}, "notes": ["A learned potential took the relaxation's first steps, and DFT finished it. No distortion of lower symmetry was looked for, except any that an order of spins or orbitals brings, so the crystal may be unstable against one.", "The hull is built from a list of measured and predicted phases of these elements, in the same method. Most of those were relaxed by a learned potential and then loosely by DFT, which in a few left the potential's cell as it was.", "In our tests the cohesive energies of 22 transition metals missed by 0.4 eV per atom on average, and a compound carries its elements' errors in proportion.", "A label such as K1 counts that element's sites, in the structure's order.", "The formation energy is relative to bcc K, hcp Y (ferromagnetic in r²SCAN+rVV10, unlike the real metal; the moments lower that metal by about 40 meV per Y atom), hcp Sc (ferromagnetic in r²SCAN+rVV10, unlike the real metal; the moments lower that metal by about 40 meV per Sc atom) and trigonal Se.", "Our list of phases has no other structure of this formula, so none was compared.", "The gap in r²SCAN+rVV10 is typically 20 to 30% too narrow, by our tests."], "caution": "Some of these results are doubtful; see the notes after them.", "values": {"formation_energy_eV_per_atom": -2.01, "energy_above_hull_meV_per_atom": 7, "cohesive_energy_eV_per_atom": 4.67, "band_gap_eV": 2.04, "density_g_per_cm3": 4.1, "volume_Å3_per_atom": 27.85, "magnetic_order": "none", "dimensions_of_bonding": 3, "is_polar": false, "nearest_neighbours_Å": {"Sc–Se": 2.77, "Y–Se": 2.86, "K–Se": 3.24}, "neighbours": {"K1": "6 Se at 3.32 Å [KSe₆ octahedron, angles 80 to 100°]", "K2": "6 Se at 3.24 Å [KSe₆ octahedron, angles 76 to 104°]", "Y": "6 Se (2 at 2.86 and 4 at 2.87 Å) [YSe₆ octahedron, angles 84 to 96°]", "Sc": "6 Se at 2.77 Å [ScSe₆ octahedron]", "Se1": "3 Y at 2.86 Å and 3 K at 3.24 Å", "Se2": "1 Sc at 2.77 Å, 2 Y at 2.87 Å and 3 K (2 at 3.24 and 1 at 3.32 Å)"}, "lowest_mixture_of_other_formulas": [{"formula": "KYSe2", "space_group": "R-3m", "share_of_atoms": 0.75, "formation_energy_eV_per_atom": -2.06, "structure_is_by_analogy": true}, {"formula": "KScSe2", "space_group": "R-3m", "share_of_atoms": 0.25, "formation_energy_eV_per_atom": -1.891, "structure_is_by_analogy": true}], "energy_above_that_mixture_meV_per_atom": 7}, "structure": {"cell": {"a": 8.257, "c": 22.645}, "sites": [["K", "3a", 0, 0, 0], ["K", "9e", 0.5, 0, 0], ["Y", "9d", 0.5, 0, 0.5], ["Sc", "3b", 0, 0, 0.5], ["Se", "6c", 0, 0, 0.2365], ["Se", "18h", 0.1614, 0.8386, 0.568]], "relaxed_in": "r²SCAN+rVV10", "before_relaxation": {"source": "a calculated one from the Alexandria database", "space_group": "R-3m", "cell": {"a": 8.336, "c": 23.006}, "sites": [["K", "3a", 0, 0, 0], ["K", "9e", 0.5, 0, 0], ["Y", "9d", 0.5, 0, 0.5], ["Sc", "3b", 0, 0, 0.5], ["Se", "6c", 0, 0, 0.2357], ["Se", "18h", 0.1613, 0.8387, 0.5671]]}}, "notes_on_the_results": {"notes": ["Through its 6 Se, Y shares edges with 4 Y and 2 Sc. Through its 6 Se, Sc shares edges with 6 Y. That count leaves out K.", "No moments survive from a start with parallel spins.", "Whether the band gap is direct is left open, since the calculated cell is nearly 4 copies of a smaller one, whose bands it folds together."], "on_the_method": {"known_error": "On compounds with a large volume per atom in our tests, it missed measured formation enthalpies by 0.06 eV per atom and volumes by 1.7% on average. Its competing phases and elements may have used any of our builds. Put on one zero, their energies agreed within 0.13 meV per atom in nine of ten, but about one magnetic run in fifty ended in another state."}}, "run_times": {"relaxation_and_ground_state": ["The learned potential PET-MAD, first guess at the structure, which DFT may not use (16 atoms): 22 s on 4 vCPUs (Intel Xeon).", "r²SCAN+rVV10 single point, 2 runs (16 atoms): 21 s (108 k-points) and 25 s (25 k-points, spin-polarised) on 4 vCPUs (Intel Xeon).", "r²SCAN+rVV10 relaxation (16 atoms, 25 k-points, 5 steps): 6 s on 16 vCPUs (Intel Xeon).", "r²SCAN+rVV10 single point with band energies (16 atoms, 25 k-points, bands at 35 k-points): 10 s on 16 vCPUs (Intel Xeon).", "r²SCAN+rVV10 single point with band energies (16 atoms, 25 k-points, bands at 3 k-points): 11 s on 4 vCPUs (Intel Xeon).", "Together these used 9.5 vCPU-minutes."]}}